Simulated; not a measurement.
{"formula": "Li3TaO4", "space_group": "C2/c", "property": "Seebeck coefficient against doping and temperature", "of": {"carriers": "electrons"}, "method": {"name": "Boltzmann equation at a constant relaxation time, on HSE06's bands with spin–orbit coupling, as our own script fitted them to its levels and r²SCAN's", "program": "The DFT code and BoltzTraP2 26.3.1", "known_error": "In our only tests with gaps over 1 eV in r²SCAN, on three oxides and TiCoSb, whose gaps reach 2.2 eV, it fell short of all 14 measured coefficients, typically by a third. Our checks add no k-points between the lines that a note describes, so a value can occasionally be off by several times what they show, above all where many bands cross near an edge, as in a supercell."}, "notes": ["Each mass is that of one parabolic band with as many electrons and the same conductivity or Seebeck coefficient.", "The values without an axis are for grains of all orientations side by side. In so low a symmetry the axes are the conductivity's principal ones, which are found anew at each doping and temperature.", "While one sign of carrier conducts, the coefficient depends on how the relaxation time changes with energy, and not on its length. The second set of values has scattering in proportion to the density of states, which in doped crystals missed measurements by more, nearly always falling short, and sometimes had the wrong sign.", "Doping only moves the Fermi level in the static crystal's bands, which is crude at 10²¹ per cm³. Phonon drag and polarons are left out, and whether the crystal can be so doped or so heated isn't calculated.", "The remaining notes are on the crystal's structure and ground state.", "In a wide-gap oxide of Ti, V, Nb, Ta, Mo or W, the gap in r²SCAN is typically 0 to 15% below the measured edge of absorption, by our tests."], "caution": "Some of these results are doubtful; see the notes after them.", "values": {"net_doping_per_cm3": [1e+18, 1e+19, 1e+20, 1e+21], "seebeck_coefficient_microvolt_per_K": {"300 K": [-610, -414, -236, -116], "600 K": [-748, -550, -355, -176], "900 K": [-802, -604, -406, -214]}, "seebeck_coefficient_with_scattering_by_density_of_states_microvolt_per_K": {"300 K": [-510, -312, -127, -25], "600 K": [-637, -439, -245, -82], "900 K": [-713, -515, -318, -136]}, "seebeck_coefficient_by_axis_microvolt_per_K": {"best conducting": {"300 K": [-585, -389, -213, -99], "600 K": [-743, -545, -352, -186], "900 K": [-810, -612, -414, -225]}, "second": {"300 K": [-621, -424, -240, -120], "600 K": [-735, -537, -340, -151], "900 K": [-817, -618, -420, -225]}, "third": {"300 K": [-643, -447, -268, -132], "600 K": [-772, -574, -377, -192], "900 K": [-778, -579, -381, -187]}}, "conductivity_over_relaxation_time_1e18_per_ohm_m_s": {"300 K": [0.012, 0.12, 1.1, 8.3], "600 K": [0.0076, 0.075, 0.74, 6.3], "900 K": [0.0054, 0.053, 0.53, 4.8]}, "conductivity_over_relaxation_time_by_axis_1e18_per_ohm_m_s": {"best conducting": {"300 K": [0.016, 0.15, 1.4, 9.2], "600 K": [0.0084, 0.084, 0.82, 6.8], "900 K": [0.0061, 0.061, 0.6, 5.4]}, "second": {"300 K": [0.012, 0.12, 1.2, 8.1], "600 K": [0.0077, 0.077, 0.75, 6.1], "900 K": [0.005, 0.05, 0.5, 4.6]}, "third": {"300 K": [0.0081, 0.081, 0.79, 7.5], "600 K": [0.0065, 0.065, 0.64, 5.9], "900 K": [0.005, 0.05, 0.49, 4.2]}}, "fermi_level_above_the_conduction_band_bottom_eV": {"300 K": [-0.11, -0.05, 0.01, 0.1], "600 K": [-0.31, -0.19, -0.07, 0.06], "900 K": [-0.54, -0.36, -0.18, 0.01]}, "conductivity_mass_in_electron_masses": {"300 K": [2.3, 2.4, 2.5, 3.4], "600 K": [3.7, 3.7, 3.8, 4.5], "900 K": [5.3, 5.3, 5.3, 5.9]}, "seebeck_mass_in_electron_masses": {"300 K": [2.5, 2.5, 2.8, 4.3], "600 K": [3.6, 3.6, 3.7, 3.9], "900 K": [3.6, 3.6, 3.6, 3.6]}, "highest_power_factor_over_relaxation_time_1e10_W_per_m_K2_s": {"300 K": 11, "600 K": 20, "900 K": 22}, "doping_at_that_power_factor_per_cm3": {"300 K": 1e+21, "600 K": 1e+21, "900 K": 1e+21}, "seebeck_coefficient_at_that_power_factor_microvolt_per_K": {"300 K": -116, "600 K": -176, "900 K": -214}, "gap_of_these_bands_eV": 6.21}, "structure": {"cell": {"a": 8.478, "b": 8.494, "c": 9.28, "beta": 117.06}, "sites": [["Li", "8f", 0.0413, 0.1023, 0.1251], ["Li", "8f", 0.1809, 0.3767, 0.3637], ["Li", "8f", 0.1869, 0.1186, 0.8862], ["Ta", "8f", 0.0796, 0.3583, 0.6248], ["O", "8f", 0.0578, 0.3904, 0.1126], ["O", "8f", 0.0606, 0.1372, 0.6179], ["O", "8f", 0.1657, 0.3762, 0.8625], ["O", "8f", 0.1956, 0.1249, 0.3678]], "relaxed_in": "r²SCAN", "starting_structure": "a measured one from the Crystallography Open Database"}, "ground_state": {"method": "r²SCAN", "program": "dft", "energy_above_hull_meV_per_atom": 0, "magnetic_order": "none"}, "notes_on_the_results": {"notes": ["The bands are r²SCAN's, corrected by a fit to HSE06's own levels at 36 k-points. Near the edges the fit misses a point that is left out of it by about 2 meV, on average.", "The bands have a gap of 6.21 eV, against a gap of 5.11 eV in r²SCAN with spin–orbit coupling.", "Within 0.3 eV of their bottom, the conduction bands have minima at Γ (one valley), at Γ (one valley, 0.09 eV higher), at the zone-boundary point k = (0, 0, 0.5) (one valley, 0.14 eV higher) and at Γ (one valley, 0.16 eV higher). Here k is in the reciprocal axes of the conventional cell. Valleys with a barrier of under 15 meV between them count as one. Where two bands cross, the interpolation can make the crossing look like a valley.", "The sums count the calculated bands' states within 1.2 eV of the band edges, with BoltzTraP2's limit on the Fermi function's argument (fd._FD_XMAX) set to 60. For the second set, our script finds the mean squared velocity at each energy in bins of 0.005 meV, on up to eight randomly shifted k-meshes.", "BoltzTraP2 interpolated the bands from 527 k-points that symmetry leaves distinct, and misses further points near the edges by about 2 meV. The crystal's lattice planes lie up to 8.3 Å apart, so each k-point near a band edge was put on a line of 16 across the zone, at right angles to those planes. As a check, the sums were repeated with lines of half as many, and with a Fourier series that is smoother from one line to the next, each time with other random shifts. That changes the given tables of Seebeck coefficients and conductivities by 1% or less, with a coefficient's size taken as at least 86 μV/K and at most 500.", "The highest power factor is sought among the dopings of 10¹⁷ to 10²¹ per cm³ that give the coefficient the carriers' own sign, and leave the Fermi level within 0.5 eV of the gap. At 300, 600 and 900 K it is still rising at one of those limits."]}, "run_times": {"this_property": ["r²SCAN+SOC single point with band energies, 11 runs (32 atoms, 32 k-points): from 18 s (bands at 16 k-points) to 1.9 min (bands at 70 k-points) on 16 vCPUs, summing to 10 min.", "Gaussian-process model of a hybrid's correction to the bands, 3 runs: 2 to 3 s each on 4 vCPUs (AMD EPYC), summing to 7 s.", "HSE06+SOC single point with band energies, 3 runs (32 atoms, 12 k-points, light settings): from 97 s (bands at 9 k-points) to 1.9 min (bands at 12 k-points) on 32 vCPUs (AMD EPYC), summing to 5.2 min.", "BoltzTraP2, band interpolation and Boltzmann transport, 3 runs (32 atoms, 29 bands): from 50 s to 58 s (both of those: 527 irreducible k-points) on 4 vCPUs (AMD EPYC), summing to 2.7 min.", "BoltzTraP2, band interpolation and search for valleys (32 atoms, 29 bands, 114 irreducible k-points): 3 s on 4 vCPUs (AMD EPYC).", "Together these used 5.6 vCPU-hours."]}}